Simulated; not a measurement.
{"series": "Capture at the levels of Hf_Al–Sc_Al in wurtzite AlN", "what_changes": "the charge", "about": "These values are gathered from the members' own records, and the series may have further members that aren't given here. A pair of members is compared in the methods that have both. The methods disagree on it if two put it in opposite orders, each by more than any stated margin, and it's otherwise too close to tell if one is within that margin. Signs are counted likewise. A percentage is null where the mean size is within the margin. Agreement between methods doesn't show that they're right.", "quantities": [{"quantity": "the level above the valence band, in eV", "methods_and_checks": ["DFT, in supercells of 120 to 224 sites, with the screened hybrid HSE06, r²SCAN with 1/ε∞ of exact exchange (DD-r²SCAN), the middle-range hybrid HISS and plain r²SCAN. Each has its own band edges and its own curves, along the line between the two charges' minima. A small v is a vacancy. HSE06's levels passed their lab check, missing 55 measured ones, mostly in Si, Ge and GaN, by 0.13 eV on average (10% of the gap), while HISS's and r²SCAN's failed it. HSE06's differences within a host missed by 0.14 eV, nearly their own mean size, its only three in oxides were about 0.4 eV too shallow, and no gate oxide or silicon nitride was checked."], "members": [{"member": "(+1/0)", "note": "Its own record has further notes.", "HSE06": 4.37, "DD-r²SCAN": 4.84, "HISS": 4.85, "r²SCAN": 3.79}, {"member": "(0/-1)", "note": "Its own record has further notes.", "HSE06": 5.2, "DD-r²SCAN": 5.76, "HISS": 5.78, "r²SCAN": 4.62}], "agreement": {"margin": 0.03, "all methods": {"on_each_member's_sign": {"agree": 2, "disagree": 0}, "on_each_pair's_order": {"agree": 1, "disagree": 0}}, "DD-r²SCAN against HSE06": {"on_each_member's_sign": {"agree": 2, "disagree": 0}, "on_each_pair's_order": {"agree": 1, "disagree": 0}, "mean_difference": 0.515, "mean_absolute_difference_as_percent_of_the_mean_size": 10.8, "mean_absolute_difference_in_changes_between_members_as_percent_of_their_mean_size": 10.8}, "HISS against HSE06": {"on_each_member's_sign": {"agree": 2, "disagree": 0}, "on_each_pair's_order": {"agree": 1, "disagree": 0}, "mean_difference": 0.53, "mean_absolute_difference_as_percent_of_the_mean_size": 11.1, "mean_absolute_difference_in_changes_between_members_as_percent_of_their_mean_size": 12.0}, "r²SCAN against HSE06": {"on_each_member's_sign": {"agree": 2, "disagree": 0}, "on_each_pair's_order": {"agree": 1, "disagree": 0}, "mean_difference": -0.58, "mean_absolute_difference_as_percent_of_the_mean_size": 12.1, "mean_absolute_difference_in_changes_between_members_as_percent_of_their_mean_size": 0.0}}}, {"quantity": "the mean of the two charges' relaxation energies, in eV", "methods_and_checks": ["DFT, in supercells of 120 to 224 sites, with the screened hybrid HSE06, r²SCAN with 1/ε∞ of exact exchange (DD-r²SCAN), the middle-range hybrid HISS and plain r²SCAN. Each has its own band edges and its own curves, along the line between the two charges' minima. A small v is a vacancy. These missed their lab check: 20 in HSE06, mostly in GaN, were too large by 0.17 eV on average (53% of their mean), as an offset and not a factor, though changes within a host were good to 28%."], "members": [{"member": "(+1/0)", "note": "Its own record has further notes.", "HSE06": 0.9, "DD-r²SCAN": 0.98, "HISS": 0.99, "r²SCAN": 0.89}, {"member": "(0/-1)", "note": "Its own record has further notes.", "HSE06": 0.79, "DD-r²SCAN": 0.86, "HISS": 0.86, "r²SCAN": 0.78}], "agreement": {"margin": 0.03, "all methods": {"on_each_member's_sign": {"agree": 2, "disagree": 0}, "on_each_pair's_order": {"agree": 1, "disagree": 0}}, "DD-r²SCAN against HSE06": {"on_each_member's_sign": {"agree": 2, "disagree": 0}, "on_each_pair's_order": {"agree": 1, "disagree": 0}, "mean_difference": 0.075, "mean_absolute_difference_as_percent_of_the_mean_size": 8.9, "mean_absolute_difference_in_changes_between_members_as_percent_of_their_mean_size": 9.1}, "HISS against HSE06": {"on_each_member's_sign": {"agree": 2, "disagree": 0}, "on_each_pair's_order": {"agree": 1, "disagree": 0}, "mean_difference": 0.08, "mean_absolute_difference_as_percent_of_the_mean_size": 9.5, "mean_absolute_difference_in_changes_between_members_as_percent_of_their_mean_size": 18.2}, "r²SCAN against HSE06": {"on_each_member's_sign": {"agree": 2, "disagree": 0}, "on_each_pair's_order": {"agree": 1, "disagree": 0}, "mean_difference": -0.01, "mean_absolute_difference_as_percent_of_the_mean_size": 1.2, "mean_absolute_difference_in_changes_between_members_as_percent_of_their_mean_size": 0.0}}}, {"quantity": "the classical barrier to capturing an electron, in eV, where the level is in the gap and the curves give one under 2.5", "methods_and_checks": ["DFT, in supercells of 120 to 224 sites, with the screened hybrid HSE06, r²SCAN with 1/ε∞ of exact exchange (DD-r²SCAN), the middle-range hybrid HISS and plain r²SCAN. Each has its own band edges and its own curves, along the line between the two charges' minima. A small v is a vacancy. These missed their lab check: half of 16 in HSE06 were 0.12 to 2.3 eV where the measured activation energy is under 0.09, so a high one doesn't show that the real capture is slow."], "members": [{"member": "(+1/0)", "note": "Its own record has further notes. HSE06's and r²SCAN's rest on an extended curve.", "HSE06": 0.06, "r²SCAN": 0.03}, {"member": "(0/-1)", "note": "Its own record has further notes.", "HSE06": 0.05, "DD-r²SCAN": 0.0, "HISS": 0.0, "r²SCAN": 0.08}], "agreement": {"margin": 0.03, "all methods": {"on_each_member's_sign": {"agree": 0, "disagree": 0, "too_close_to_tell": 2}, "on_each_pair's_order": {"agree": 0, "disagree": 0, "too_close_to_tell": 1}}, "r²SCAN against HSE06": {"on_each_member's_sign": {"agree": 1, "disagree": 0, "too_close_to_tell": 1}, "on_each_pair's_order": {"agree": 0, "disagree": 0, "too_close_to_tell": 1}, "mean_difference": 0.0, "mean_absolute_difference_as_percent_of_the_mean_size": 54.5, "mean_absolute_difference_in_changes_between_members_as_percent_of_their_mean_size": null}}}]}